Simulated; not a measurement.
{"series": "Wet etching by H₂O₂, as an oxidant, with 3 further water molecules: GaCl₂(H₂O) bound to an element of group V", "what_changes": "the group that leaves", "about": "These values are gathered from the members' own records, and the series may have further members that aren't given here. A pair of members is compared in the methods that have both. The methods disagree on it if two put it in opposite orders, each by more than any stated margin, and it's otherwise too close to tell if one is within that margin. Signs are counted likewise. A percentage is null where the mean size is within the margin. Agreement between methods doesn't show that they're right.", "quantities": [{"quantity": "the free-energy barrier at 25 °C, in kJ/mol, as the largest rise from the separate reactants, their complex or an intermediate", "methods_and_checks": ["Each cluster is a free molecule, whose name gives the bond that breaks after a dash, or as atoms 1 and 2 of its SMILES, and one step's rate isn't a film's etch rate. The functionals' values are def2-TZVPD single points by PySCF 2.15.1, in SMD water unless another continuum is named, on B3LYP-D4's structures, which a learned potential proposed, and with B3LYP-D4's vibrations. Any CCSD(T) is Psi4 1.11's DLPNO, with MP2's correction to the basis limit and ωB97M-V's solvation. The separate reactants are the cluster alone, and the etchant with its waters, each at 1 mol/L but for water, which is pure. Every method's barrier is along the path whose top is the lowest found by ωB97M-V, though it may start from a minimum beside that path, and every method's highest free energy is on that same path, which needn't be the lowest by the other methods. These calculations missed their check against measurements. ωB97M-V's barriers are 13 kJ/mol (17%) off on average for molecules in water, and order 49 of 53 clearly different pairs rightly, but its differences are about as far off as the measured ones are large. Against films' etch rates it's 27 kJ/mol (30%) off for Si, Ge and their compounds, and 44 (54%) too low for metals' oxides. It orders only 24 of 35 clear pairs of films rightly, and wrongly makes nitride faster than silica in dilute HF, and Ge slower than Si in H₂O₂.", "A metal starts with at most four neighbours here, fewer than it has in many solids, and so may react far more easily than its film. Its levels include its uptake of water, which is taken to be fast, so they aren't like for like with a nonmetal's. It can take up only the case's own few waters, which it shares with any second metal, so it may still have too few.", "In our oxidations by peroxides, ωB97M-V is on average 14 kJ/mol (about 12% of the barrier) above CCSD(T) at 100 highest saddles whose O–O is over 1.7 Å, by up to 49, but on average level with it at 292 shorter ones. So a barrier with a long O–O is probably too high, and its choice between two mechanisms with unlike O–O lengths is unreliable.", "The products' complex is the lowest oxidised form that was found, which may lie further steps beyond the last saddle."], "members": [{"member": "GaCl₂(H₂O)–NH₂", "note": "Oxidation in several steps. The cluster's form has NH₃(Ga) and OH(Ga) in place of the named form's NH₂(Ga) and OH₂(Ga), since none was found that is clearly lower by ωB97M-V.", "ωB97M-V": 165.5, "PBE0-D3(BJ)": 158.3, "r²SCAN-D4": 117.4, "LC-ωPBE-D3(BJ)": 194.1, "ωB97M-V in C-PCM": 161.5}, {"member": "GaCl₂(H₂O)–PH₂", "note": "Oxidation in several steps. Its record lists a doubt.", "ωB97M-V": 101.2, "PBE0-D3(BJ)": 81.9, "r²SCAN-D4": 41.6, "LC-ωPBE-D3(BJ)": 115.2, "ωB97M-V in C-PCM": 88.9}, {"member": "GaCl₂(H₂O)–AsH₂", "note": "Oxidation in several steps. Its record lists a doubt.", "ωB97M-V": 106.3, "PBE0-D3(BJ)": 76.1, "r²SCAN-D4": 43.2, "LC-ωPBE-D3(BJ)": 120.0, "ωB97M-V in C-PCM": 101.0}, {"member": "GaCl₂(H₂O)–SbH₂", "note": "Oxidation in several steps. Its record lists a doubt.", "ωB97M-V": 111.2, "PBE0-D3(BJ)": 81.6, "LC-ωPBE-D3(BJ)": 125.0, "ωB97M-V in C-PCM": 107.5}]}, {"quantity": "the path's highest free energy above the separate reactants at 25 °C, in kJ/mol", "methods_and_checks": ["Each cluster is a free molecule, whose name gives the bond that breaks after a dash, or as atoms 1 and 2 of its SMILES, and one step's rate isn't a film's etch rate. The functionals' values are def2-TZVPD single points by PySCF 2.15.1, in SMD water unless another continuum is named, on B3LYP-D4's structures, which a learned potential proposed, and with B3LYP-D4's vibrations. Any CCSD(T) is Psi4 1.11's DLPNO, with MP2's correction to the basis limit and ωB97M-V's solvation. The separate reactants are the cluster alone, and the etchant with its waters, each at 1 mol/L but for water, which is pure. Every method's barrier is along the path whose top is the lowest found by ωB97M-V, though it may start from a minimum beside that path, and every method's highest free energy is on that same path, which needn't be the lowest by the other methods. These calculations missed their check against measurements. ωB97M-V's barriers are 13 kJ/mol (17%) off on average for molecules in water, and order 49 of 53 clearly different pairs rightly, but its differences are about as far off as the measured ones are large. Against films' etch rates it's 27 kJ/mol (30%) off for Si, Ge and their compounds, and 44 (54%) too low for metals' oxides. It orders only 24 of 35 clear pairs of films rightly, and wrongly makes nitride faster than silica in dilute HF, and Ge slower than Si in H₂O₂.", "A metal starts with at most four neighbours here, fewer than it has in many solids, and so may react far more easily than its film. Its levels include its uptake of water, which is taken to be fast, so they aren't like for like with a nonmetal's. It can take up only the case's own few waters, which it shares with any second metal, so it may still have too few.", "In our oxidations by peroxides, ωB97M-V is on average 14 kJ/mol (about 12% of the barrier) above CCSD(T) at 100 highest saddles whose O–O is over 1.7 Å, by up to 49, but on average level with it at 292 shorter ones. So a barrier with a long O–O is probably too high, and its choice between two mechanisms with unlike O–O lengths is unreliable.", "The products' complex is the lowest oxidised form that was found, which may lie further steps beyond the last saddle."], "members": [{"member": "GaCl₂(H₂O)–NH₂", "ωB97M-V": 165.5, "PBE0-D3(BJ)": 158.3, "r²SCAN-D4": 117.4, "LC-ωPBE-D3(BJ)": 194.1, "ωB97M-V in C-PCM": 161.5}, {"member": "GaCl₂(H₂O)–PH₂", "ωB97M-V": 101.2, "PBE0-D3(BJ)": 81.9, "r²SCAN-D4": 41.6, "LC-ωPBE-D3(BJ)": 115.2, "ωB97M-V in C-PCM": 88.9}, {"member": "GaCl₂(H₂O)–AsH₂", "ωB97M-V": 106.3, "PBE0-D3(BJ)": 76.1, "r²SCAN-D4": 43.2, "LC-ωPBE-D3(BJ)": 120.0, "ωB97M-V in C-PCM": 101.0}, {"member": "GaCl₂(H₂O)–SbH₂", "ωB97M-V": 111.2, "PBE0-D3(BJ)": 81.6, "LC-ωPBE-D3(BJ)": 125.0, "ωB97M-V in C-PCM": 107.5}]}, {"quantity": "the free energy of the whole reaction with the neutral reagent, between separate molecules with no explicit water at 25 °C, in kJ/mol", "methods_and_checks": ["Each cluster is a free molecule, whose name gives the bond that breaks after a dash, or as atoms 1 and 2 of its SMILES, and one step's rate isn't a film's etch rate. The functionals' values are def2-TZVPD single points by PySCF 2.15.1, in SMD water unless another continuum is named, on B3LYP-D4's structures, which a learned potential proposed, and with B3LYP-D4's vibrations. Any CCSD(T) is Psi4 1.11's DLPNO, with MP2's correction to the basis limit and ωB97M-V's solvation. The separate reactants are the cluster alone, and the etchant with its waters, each at 1 mol/L but for water, which is pure.", "Against eight measured equilibria, ωB97M-V's net reactions are 28 kJ/mol (109%) too favourable for the four in which HF replaces a borate's OH, and 6 (47%) off on average for the rest."], "members": [{"member": "GaCl₂(H₂O)–NH₂", "note": "The form of [NH2][Ga](<-[OH2])([Cl])[Cl] that is used has NH₃(Ga) and OH(Ga) in place of the named form's NH₂(Ga) and OH₂(Ga), since none was found that is clearly lower by ωB97M-V. The form of N[O][Ga](<-[OH2])([Cl])[Cl] that is used has NH₃(O) and OH(Ga) in place of the named form's NH₂(O) and OH₂(Ga), since none was found that is clearly lower by ωB97M-V.", "ωB97M-V": -76.1, "PBE0-D3(BJ)": -77.1, "r²SCAN-D4": -75.4, "LC-ωPBE-D3(BJ)": -77.8, "CCSD(T)": -77.0, "ωB97M-V in C-PCM": -82.0}, {"member": "GaCl₂(H₂O)–PH₂", "ωB97M-V": -326.3, "PBE0-D3(BJ)": -310.6, "r²SCAN-D4": -318.0, "LC-ωPBE-D3(BJ)": -326.7, "CCSD(T)": -333.8, "ωB97M-V in C-PCM": -324.9}, {"member": "GaCl₂(H₂O)–AsH₂", "note": "The form of [OH2]->[Ga]([Cl])([Cl])[O][AsH2] that is used has OH(As)(Ga) and OH(Ga) in place of the named form's O(As)(Ga) and OH₂(Ga), since none was found that is clearly lower by ωB97M-V.", "ωB97M-V": -313.2, "PBE0-D3(BJ)": -294.5, "r²SCAN-D4": -302.0, "LC-ωPBE-D3(BJ)": -313.8, "CCSD(T)": -319.6, "ωB97M-V in C-PCM": -297.3}, {"member": "GaCl₂(H₂O)–SbH₂", "note": "The form of [OH2]->[Ga]([Cl])([Cl])[O][SbH2] that is used has OH(Ga) and OH(Ga)(Sb) in place of the named form's O(Ga)(Sb) and OH₂(Ga), since none was found that is clearly lower by ωB97M-V.", "ωB97M-V": -343.7, "PBE0-D3(BJ)": -324.7, "r²SCAN-D4": -336.7, "LC-ωPBE-D3(BJ)": -348.2, "CCSD(T)": -353.5, "ωB97M-V in C-PCM": -326.6}], "agreement": {"margin": 4.0, "all methods": {"on_each_member's_sign": {"agree": 4, "disagree": 0}, "on_each_pair's_order": {"agree": 5, "disagree": 0, "too_close_to_tell": 1}}, "PBE0-D3(BJ) against ωB97M-V": {"on_each_member's_sign": {"agree": 4, "disagree": 0}, "on_each_pair's_order": {"agree": 6, "disagree": 0}, "mean_difference": 13.1, "mean_absolute_difference_as_percent_of_the_mean_size": 5.1, "mean_absolute_difference_in_changes_between_members_as_percent_of_their_mean_size": 7.7}, "r²SCAN-D4 against ωB97M-V": {"on_each_member's_sign": {"agree": 4, "disagree": 0}, "on_each_pair's_order": {"agree": 6, "disagree": 0}, "mean_difference": 6.8, "mean_absolute_difference_as_percent_of_the_mean_size": 2.6, "mean_absolute_difference_in_changes_between_members_as_percent_of_their_mean_size": 4.0}, "LC-ωPBE-D3(BJ) against ωB97M-V": {"on_each_member's_sign": {"agree": 4, "disagree": 0}, "on_each_pair's_order": {"agree": 6, "disagree": 0}, "mean_difference": -1.8, "mean_absolute_difference_as_percent_of_the_mean_size": 0.7, "mean_absolute_difference_in_changes_between_members_as_percent_of_their_mean_size": 1.6}, "CCSD(T) against ωB97M-V": {"on_each_member's_sign": {"agree": 4, "disagree": 0}, "on_each_pair's_order": {"agree": 6, "disagree": 0}, "mean_difference": -6.15, "mean_absolute_difference_as_percent_of_the_mean_size": 2.3, "mean_absolute_difference_in_changes_between_members_as_percent_of_their_mean_size": 3.4}, "ωB97M-V in C-PCM against ωB97M-V": {"on_each_member's_sign": {"agree": 4, "disagree": 0}, "on_each_pair's_order": {"agree": 5, "disagree": 0, "too_close_to_tell": 1}, "mean_difference": 7.12, "mean_absolute_difference_as_percent_of_the_mean_size": 3.8, "mean_absolute_difference_in_changes_between_members_as_percent_of_their_mean_size": 10.2}}}]}